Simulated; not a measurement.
{"formula": "Ta2NiRu", "space_group": "I4/mmm", "property": "relaxed structure and formation energy", "method": {"name": "r²SCAN", "program": "dft", "known_error": "On alloys and other crystals with few anions or none in our tests, it missed measured formation enthalpies by 0.05 eV per atom and volumes by 1.5% on average. Its competing phases and elements may have used any of our builds. Put on one zero, their energies agreed within 0.13 meV per atom in nine of ten, but about one magnetic run in fifty ended in another state."}, "notes": ["A learned potential took the relaxation's first steps, and DFT finished it. No distortion of lower symmetry was looked for, except any that an order of spins or orbitals brings, so the crystal may be unstable against one.", "The values with spin–orbit coupling rest on a further run, with no atom moved. All the others leave it out.", "The hull is built from a list of measured and predicted phases of these elements, in the same method. Most of those were relaxed by a learned potential and then loosely by DFT, which in a few left the potential's cell as it was.", "In our tests the cohesive energies of 22 transition metals missed by 0.4 eV per atom on average, and a compound carries its elements' errors in proportion.", "The states at the Fermi level are averaged over about 0.1 eV.", "The formation energy is relative to bcc Ta, ferromagnetic fcc Ni and hcp Ru.", "Our list of phases has no other structure of this formula, so none was compared."], "values": {"formation_energy_eV_per_atom": -0.249, "energy_above_hull_meV_per_atom": 112, "cohesive_energy_eV_per_atom": 6.96, "band_gap_eV": 0.0, "states_at_fermi_level_per_eV_per_atom": 0.63, "unenhanced_sommerfeld_coefficient_mJ_per_K2_per_mol_of_atoms": 1.48, "density_g_per_cm3": 14.53, "volume_Å3_per_atom": 14.91, "magnetic_order": "none", "formation_energy_with_spin_orbit_eV_per_atom": -0.255, "band_gap_with_spin_orbit_eV": 0.0, "states_at_fermi_level_with_spin_orbit_per_eV_per_atom": 0.63, "dimensions_of_bonding": 3, "is_polar": false, "nearest_neighbours_Å": {"Ta–Ni": 2.72, "Ta–Ru": 2.72}, "neighbours": {"Ta": "4 Ni at 2.72 Å, 4 Ru at 2.72 Å and 4 Ta at 2.86 Å [cuboctahedron]", "Ni": "8 Ta at 2.72 Å and 4 Ru at 2.86 Å [cuboctahedron]", "Ru": "8 Ta at 2.72 Å and 4 Ni at 2.86 Å [cuboctahedron]"}, "lowest_mixture_of_other_formulas": [{"formula": "TaNi3", "space_group": "I4/mmm", "share_of_atoms": 0.333, "formation_energy_eV_per_atom": -0.341, "structure_is_from": "the Materials Project"}, {"formula": "Ta3Ru", "space_group": "P4/mmm", "share_of_atoms": 0.333, "formation_energy_eV_per_atom": -0.313, "structure_is_from": "Alexandria"}, {"formula": "TaRu", "space_group": "P2/m", "share_of_atoms": 0.333, "formation_energy_eV_per_atom": -0.429, "structure_is_from": "our own calculations"}], "energy_above_that_mixture_meV_per_atom": 112}, "structure": {"cell": {"a": 4.043, "c": 7.297}, "sites": [["Ta", "4d", 0, 0.5, 0.25], ["Ni", "2a", 0, 0, 0], ["Ru", "2b", 0, 0, 0.5]], "relaxed_in": "r²SCAN", "before_relaxation": {"source": "a calculated one from the Alexandria database", "space_group": "I4/mmm", "cell": {"a": 4.073, "c": 7.365}, "sites": [["Ta", "4d", 0, 0.5, 0.25], ["Ni", "2a", 0, 0, 0], ["Ru", "2b", 0, 0, 0.5]]}}, "notes_on_the_results": {"notes": ["No lower state came from starting with parallel or opposed spins."]}, "run_times": {"relaxation_and_ground_state": ["The learned potential PET-OMat, first guess at the structure, which DFT may not use (4 atoms): 10 s on 4 vCPUs (Intel Xeon).", "r²SCAN single point, 8 runs: from 4 s (4 atoms, 576 k-points, light settings) to 27 s (8 atoms, 288 k-points, spin-polarised, light settings) on 4 vCPUs, summing to 97 s.", "r²SCAN relaxation (4 atoms, 600 k-points, 5 steps): 7 s on 4 vCPUs (AMD EPYC).", "r²SCAN relaxation (4 atoms, 3,456 k-points, 5 steps): 11 s on 16 vCPUs (Intel Xeon).", "r²SCAN single point with band energies (4 atoms, 800 k-points, bands at 301 k-points): 9 s on 4 vCPUs (AMD EPYC).", "r²SCAN single point with density of states (4 atoms, 14×14×14 k-mesh): 12 s on 4 vCPUs (AMD EPYC).", "r²SCAN+SOC single point with density of states (4 atoms, 14×14×14 k-mesh): 19 s on 16 vCPUs (Intel Xeon).", "Together these used 17 vCPU-minutes."]}}